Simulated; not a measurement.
{"formula": "C24H18CuN2O8", "space_group": "P-1", "property": "band gap", "method": {"name": "HSE06, without phonons or spin–orbit coupling", "program": "dft", "known_error": "In our tests on nine magnetic oxides of copper, HSE06's gap was always wider than the measured one, by 1.4 eV on average."}, "notes": ["The least direct gap is taken within one spin.", "Coordinates of k are in the reciprocal axes of the conventional cell.", "The remaining notes are on the crystal's structure and ground state.", "r²SCAN binds monovalent Cu in oxides too weakly against divalent Cu and the metal, by about 0.1 eV for each Cu atom in our test against measurement. So it makes Cu₂O unstable against CuO and Cu, though the real one is stable.", "r²SCAN+rVV10 can choose the wrong magnetic order, or give one to a crystal that really has none."], "caution": "The crystal's structure or ground state is in some doubt; see the notes after the results.", "values": {"band_gap_eV": 2.34, "gap_type": "between opposite spins", "valence_top_at": "zone-boundary point k = (0.5, 0, 0.5)", "conduction_bottom_at": "zone-boundary point k = (0.5, 0, 0)", "least_direct_gap_eV": 2.37, "least_direct_gap_at": "zone-boundary point k = (0.5, 0, 0)", "sizes_of_the_largest_moments_within_atomic_spheres_μB": {"Cu": 0.73}}, "structure": {"cell": {"a": 6.457, "b": 8.094, "c": 10.942, "alpha": 83.37, "beta": 77.25, "gamma": 76.56}, "sites": [["N", "2i", 0.042, 0.9871, 0.1739], ["H", "2i", 0.0294, 0.2509, 0.7891], ["H", "2i", 0.074, 0.2505, 0.5604], ["H", "2i", 0.097, 0.2422, 0.3777], ["H", "2i", 0.1197, 0.2227, 0.1526], ["H", "2i", 0.2476, 0.4496, 1.0032], ["H", "2i", 0.387, 0.0305, 0.8925], ["H", "2i", 0.387, 0.6226, 0.4413], ["H", "2i", 0.4757, 0.2225, 0.3169], ["H", "2i", 0.4839, 0.87, 0.3043], ["Cu", "1a", 0, 0, 0], ["C", "2i", 0.0078, 0.9972, 0.4319], ["C", "2i", 0.0068, 0.1434, 0.747], ["C", "2i", 0.0286, 0.1421, 0.6186], ["C", "2i", 0.063, 0.1307, 0.3472], ["C", "2i", 0.0781, 0.1214, 0.2204], ["C", "2i", 0.3307, 0.4316, 0.9067], ["C", "2i", 0.3309, 0.7424, 0.88], ["C", "2i", 0.3823, 0.2718, 0.8599], ["C", "2i", 0.3892, 0.5714, 0.8308], ["C", "2i", 0.4626, 0.6083, 0.3433], ["C", "2i", 0.4815, 0.2539, 0.7333], ["C", "2i", 0.502, 0.4494, 0.2951], ["O", "2i", 0.1836, 0.7696, 0.9782], ["O", "2i", 0.3329, 0.1369, 0.9378], ["O", "2i", 0.4246, 0.8567, 0.8183], ["O", "2i", 0.4391, 0.319, 0.3722]], "relaxed_in": "r²SCAN+rVV10", "starting_structure": "a measured one from the Crystallography Open Database"}, "ground_state": {"method": "r²SCAN+rVV10", "program": "dft", "energy_above_hull_meV_per_atom": 224, "band_gap_eV": 1.21, "magnetic_order": "ferromagnetic", "kind_of_order_is_decided_in_this_method": false}, "notes_on_the_results": {"notes": ["The valence top is in the minority spin, and the conduction bottom in the other.", "At their nearest, the two edges' k-points lie 0.30 Å⁻¹ apart.", "The remaining notes are on the crystal's structure and ground state.", "The magnetic order is undecided, since the lowest states are too close to rank with confidence."]}, "run_times": {"this_property": ["HSE06 single point with band energies (53 atoms, 18 k-points, bands at 6 k-points, spin-polarised): 54 s on 32 vCPUs (AMD EPYC)."]}}